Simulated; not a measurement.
{"fragment": "Ir", "formula": "Ir", "face": "Ir(100)", "about": "Part of a network of reactions for the thermal atomic layer deposition of Ir on itself. The slab was cut from the crystal at rev-vdW-DF2's lattice (a = 3.859 Å), and is 7.7 Å thick, with its lowest 60% of atoms held. In rev-vdW-DF2 its surface energy is 22% above that of the lowest face that was tried, (111). In rev-vdW-DF2's tests of this slab with Cl, CO and an adatom, a finer k-mesh than the energies' moved an energy of adsorption by up to 0.009 eV (0.5%), a wider cell (where the site was the same) by 0.02 eV (0.9%), and more held layers by 0.06 eV (3.3%), where the percentages are of those energies' mean size. This face is as it was cut. A real clean Ir(100) takes on a denser, nearly hexagonal top layer, which many adsorbates undo, and which wasn't calculated.", "method": "Plane-wave PAW DFT. rev-vdW-DF2 made the structures and vibrations, from starts that learned potentials proposed, and r²SCAN+rVV10, optB88-vdW and RPBE are single points on those structures. optB88-vdW is close kin to rev-vdW-DF2, so their agreement shows little, and RPBE has no dispersion, so it binds large fragments too weakly. A star marks what is adsorbed. Each fragment is alone in its cell on a clean face, where a film that grows is crowded and rough. Energies are electronic, with no zero-point energy unless they say so. The slab is Ir80, with its lowest 48 atoms held, in a cell of 1.19 nm² by 22.5 Å, with a dipole correction. Its k-mesh is 2×2 shifted for structures and 3×3 shifted for energies, which are extrapolated from a Gaussian smearing of 0.2 eV. Each energy had a search for lower electronic states. rev-vdW-DF2's also tested for a magnet, and the other methods have spin only where it found one. Free molecules and solids were relaxed in rev-vdW-DF2 too, in cells and meshes of their own, and each method has one cutoff for them and the slab. Atoms count as bonded within 1.22 times the sum of their covalent radii plus 0.1 Å, and hollows of different stacking aren't told apart. Wavenumbers are with the slab held still, so by the reduced mass the stretch of a bond to one of its atoms is too low, by up to about half where that atom is much the lighter.", "search": "The learned potential PET-MAD relaxed 32 starts, which were made by docking it at random sites. Another learned potential relaxed 48 more starts. DFT relaxed 1 of the proposed structures.", "known_errors": ["Against 9 binding energies of H, O and small molecules on Ru, Rh and Ir, derived from measurements, the mean absolute error was 0.33 eV (29% of the mean size) in rev-vdW-DF2, 0.49 (43%) in r²SCAN+rVV10, 0.33 (29%) in optB88-vdW and 0.29 (25%) in RPBE. In rev-vdW-DF2, all of them were too strong. RPBE's error is mostly that of NH₃ and two alkanes, which it binds too weakly or not at all. In rev-vdW-DF2, 7 differences between them of over 0.2 eV (0.61 on average) were 25% off, and 100% had the right sign. So rev-vdW-DF2 missed our pass mark (0.2 eV and 25%, with differences under 50% off and 85% right in sign). Trends between faces are barely tested. No measured case had a halogen, a precursor or a large ligand, or was on Mo or a compound.", "A random 75 early fragments were searched again, about three times as hard and from another seed. In rev-vdW-DF2 that found a state over 0.1 eV lower (3% of a mean formation energy) in 6 of them, by at most 0.8 eV. The larger ones among them had had about 50 to 65 starts on PET-MAD, where later ones have 112."], "formation_energy_eV": {"reaction": "Ir(solid) → Ir*", "rev-vdW-DF2": 0.85, "r²SCAN+rVV10": 0.91, "optB88-vdW": 0.74, "RPBE": 0.7, "range": "0.21 eV, 26% of their mean size (0.17 eV without RPBE)", "signs": "agree"}, "in_rev-vdW-DF2": {"bonded": "Ir to 4 Ir", "bonds_to_the_slab_Å": {"Ir1–Ir(s)": [2.54, 2.54, 2.54, 2.54]}, "bader_charge_e": -0.08, "work_function_eV": {"clean": 5.81, "with_it": 5.51}, "d_band_centre_of_the_bonded_atoms_when_clean_eV": -2.02, "largest_move_of_a_slab_atom_Å": 0.07, "wavenumbers_cm-1": "90 91 151", "structure_Å": "Ir1 0.00 0.00 1.68; Ir(s) -1.39 -1.39 0.06; Ir(s) -1.39 1.39 0.06; Ir(s) 1.39 -1.39 0.06; Ir(s) 1.39 1.39 0.06"}, "run_times": ["a search for a fragment's poses with the learned potential PET-MAD (81 atoms): 92 s on 16 vCPUs (Intel Xeon).", "relaxations with a learned potential, and not DFT (81 atoms): 6 s on one shared H100.", "rev-vdW-DF2 relaxation of a slab, 2 runs (80 to 81 atoms): 58 to 313 s each on 16 vCPUs (Intel Xeon).", "rev-vdW-DF2 single point on a slab, with a search for lower electronic states, 3 runs (80 to 81 atoms): 42 to 438 s each on 16 vCPUs (AMD EPYC).", "r²SCAN+rVV10 single point on a slab, with a search for lower electronic states, 2 runs (80 to 81 atoms): 184 to 234 s each on 16 vCPUs (AMD EPYC, Intel Xeon).", "optB88-vdW single point on a slab, with a search for lower electronic states, 2 runs (80 to 81 atoms): 99 to 100 s each on 16 vCPUs (Intel Xeon).", "RPBE single point on a slab, with a search for lower electronic states, 2 runs (80 to 81 atoms): 84 to 132 s each on 16 vCPUs (Intel Xeon).", "rev-vdW-DF2 force constants of an adsorbate by finite differences in the DFT code (81 atoms): 390 s on 16 vCPUs (Intel Xeon)."]}